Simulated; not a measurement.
{"formula": "Nb3TeCl7", "space_group": "P-3m1", "property": "Seebeck coefficient against doping and temperature", "of": {"carriers": "electrons"}, "method": {"name": "Boltzmann equation at a constant relaxation time, on r²SCAN's bands with spin–orbit coupling and without rVV10", "program": "The DFT code and BoltzTraP2 26.3.1", "known_error": "In our tests on 18 doped crystals with gaps under 1 eV in r²SCAN, it missed 76 measured coefficients by 24 μV/K in the median, and nine in ten by under 100. Our checks add no k-points between the lines that a note describes, so a value can occasionally be off by several times what they show, above all where many bands cross near an edge, as in a supercell."}, "notes": ["Each mass is that of one parabolic band with as many electrons and the same conductivity or Seebeck coefficient. Those are of the electrons alone, and count the undoped crystal's own among them.", "The values without an axis are for grains of all orientations side by side.", "While one sign of carrier conducts, the coefficient depends on how the relaxation time changes with energy, and not on its length. The second set of values has scattering in proportion to the density of states, which in doped crystals missed measurements by more, nearly always falling short, and sometimes had the wrong sign.", "The highest power factor is sought among the dopings of 10¹⁷ to 10²¹ per cm³ that give the coefficient the carriers' own sign, and leave the Fermi level within 0.5 eV of the gap.", "Doping only moves the Fermi level in the static crystal's bands, which is crude at 10²¹ per cm³. Phonon drag and polarons are left out, and whether the crystal can be so doped or so heated isn't calculated."], "caution": "Some of these results are doubtful; see the notes after them.", "structure": {"cell": {"a": 6.892, "c": 12.646}, "sites": [["Nb", "6i", 0.473, 0.527, 0.2399], ["Te", "2d", "1/3", "2/3", 0.4087], ["Cl", "2d", "1/3", "2/3", 0.8684], ["Cl", "6i", 0.1655, 0.8345, 0.6592], ["Cl", "6i", 0.1677, 0.8323, 0.1154]], "relaxed_in": "r²SCAN+rVV10", "starting_structure": "a calculated one from the Materials Project"}, "values": {"net_doping_per_cm3": [1e+18, 1e+19, 1e+20, 1e+21], "seebeck_coefficient_microvolt_per_K": {"300 K": [-748, -550, -352, -156], "600 K": [-680, -582, -384, -180], "900 K": [-197, -367, -384, -184]}, "seebeck_coefficient_with_scattering_by_density_of_states_microvolt_per_K": {"300 K": [-744, -545, -349, -171], "600 K": [-688, -616, -419, -222], "900 K": [-242, -410, -423, -225]}, "seebeck_coefficient_by_axis_microvolt_per_K": {"a": {"300 K": [-749, -551, -353, -157], "600 K": [-686, -582, -385, -181], "900 K": [-213, -376, -385, -184]}, "c": {"300 K": [-742, -544, -346, -149], "600 K": [-648, -577, -380, -176], "900 K": [-119, -316, -379, -180]}}, "conductivity_over_relaxation_time_1e18_per_ohm_m_s": {"300 K": [0.0044, 0.044, 0.44, 3.9], "600 K": [0.0037, 0.032, 0.32, 3.0], "900 K": [0.036, 0.046, 0.26, 2.4]}, "conductivity_over_relaxation_time_by_axis_1e18_per_ohm_m_s": {"a": {"300 K": [0.0055, 0.055, 0.55, 4.9], "600 K": [0.0047, 0.041, 0.41, 3.8], "900 K": [0.044, 0.058, 0.33, 3.0]}, "c": {"300 K": [0.0022, 0.022, 0.21, 1.9], "600 K": [0.0018, 0.015, 0.15, 1.4], "900 K": [0.018, 0.023, 0.12, 1.1]}}, "undoped_seebeck_coefficient_microvolt_per_K": {"600 K": -140, "900 K": -170}, "undoped_seebeck_coefficient_with_scattering_by_density_of_states_microvolt_per_K": {"600 K": -64, "900 K": -215}, "undoped_seebeck_coefficient_by_axis_microvolt_per_K": {"a": {"600 K": -166, "900 K": -187}, "c": {"600 K": null, "900 K": -90}}, "undoped_conductivity_over_relaxation_time_1e18_per_ohm_m_s": {"600 K": 0.0017, "900 K": 0.035}, "undoped_conductivity_over_relaxation_time_by_axis_1e18_per_ohm_m_s": {"a": {"600 K": 0.0021, "900 K": 0.043}, "c": {"600 K": 0.00092, "900 K": 0.018}}, "undoped_carriers_of_each_sign_per_cm3": {"600 K": 3e+17, "900 K": 8.5e+18}, "fermi_level_above_the_conduction_band_bottom_eV": {"300 K": [-0.17, -0.11, -0.05, 0.02], "600 K": [-0.39, -0.27, -0.15, -0.02], "900 K": [-0.44, -0.4, -0.25, -0.06]}, "conductivity_mass_in_electron_masses": {"300 K": [6.4, 6.4, 6.5, 7.2], "600 K": [8.7, 8.7, 8.8, 9.5], "900 K": [11, 11, 11, 12]}, "seebeck_mass_in_electron_masses": {"300 K": [7.2, 7.2, 7.1, 6.4], "600 K": [4.6, 4.6, 4.6, 4.0], "900 K": [3.2, 3.2, 3.2, 2.8]}, "highest_power_factor_over_relaxation_time_1e10_W_per_m_K2_s": {"300 K": 9.7, "600 K": 9.7, "900 K": 8.2}, "doping_at_that_power_factor_per_cm3": {"300 K": 7e+20, "600 K": 8e+20, "900 K": 8e+20}, "seebeck_coefficient_at_that_power_factor_microvolt_per_K": {"300 K": -185, "600 K": -198, "900 K": -202}, "gap_of_these_bands_eV": 0.89}, "ground_state": {"method": "r²SCAN+rVV10", "program": "dft", "energy_above_hull_meV_per_atom": 0, "magnetic_order": "none"}, "notes_on_the_results": {"notes": ["The undoped crystal's own electrons and holes change the coefficient by 10 μV/K or more up to 10¹⁸ per cm³ at 600 K and up to 10¹⁹ at 900 K, and the second set's often at heavier doping and lower temperature too. Those values hang on the gap, and on giving electrons and holes the same relaxation time. r²SCAN usually makes a gap too narrow. HSE06 gives these bands a gap of 1.57 eV.", "The electrons are so heavy that they may hop rather than move in bands, which the calculation assumes.", "The bands have a gap of 0.89 eV, against a gap of 0.89 eV without spin–orbit coupling.", "The sums count the calculated bands' states within 1.2 eV of the band edges, with BoltzTraP2's limit on the Fermi function's argument (fd._FD_XMAX) set to 60. For the second set, our script finds the mean squared velocity at each energy in bins of 0.005 meV, on up to eight randomly shifted k-meshes.", "BoltzTraP2 interpolated the bands from 88 k-points that symmetry leaves distinct, and misses further points near the edges by about 1 meV. The crystal's lattice planes lie up to 12.6 Å apart, so each k-point near a band edge was put on a line of 12 across the zone, at right angles to those planes. As a check, the sums were repeated with lines of half as many, and with a Fourier series that is smoother from one line to the next, each time with other random shifts. That changes the given tables of Seebeck coefficients and conductivities by 5% or less, with a coefficient's size taken as at least 86 μV/K and at most 500. Any that it changes by over 5%, or doesn't give, is null, as is an axis's coefficient wherever its conductivity is. So is any mass or power factor that rests on one, or itself changes by over 10%, or whose best doping isn't settled.", "The undoped values hang on the gap, and the coefficient above all on the assumption that electrons and holes have the same relaxation time. At 300 K so few carriers cross the gap that they aren't given.", "The remaining notes are on the crystal's structure and ground state.", "At its size, the gap in r²SCAN+rVV10 is typically 20 to 40% too narrow, by our tests, and can be under half the real one."]}, "run_times": {"this_property": ["r²SCAN single point (22 atoms, 36 k-points): 12 s on 4 vCPUs (AMD EPYC).", "r²SCAN single point (22 atoms, 108 k-points): 11 s on 16 vCPUs (AMD EPYC).", "r²SCAN single point with band energies, 3 runs (22 atoms, 75 k-points): from 8 s (bands at 11 k-points) to 15 s (bands at 51 k-points) on 16 vCPUs (AMD EPYC), summing to 34 s.", "r²SCAN+SOC single point with band energies, 2 runs (22 atoms, 75 k-points): 28 s (bands at 34 k-points) and 36 s (bands at 17 k-points) on 16 vCPUs.", "r²SCAN+SOC single point with band energies (22 atoms, 75 k-points, bands at 63 k-points): 1.9 min on 16 vCPUs (Intel Xeon).", "BoltzTraP2, band interpolation and Boltzmann transport, 3 runs (22 atoms, 12 bands): from 8 s (88 irreducible k-points) to 10 s (46 irreducible k-points) on 4 vCPUs (AMD EPYC), summing to 27 s.", "Together these used 63 vCPU-minutes."]}}